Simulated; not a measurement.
{"formula": "TaNb6Rh2", "space_group": "C2/m", "property": "orbital make-up of the electronic states", "method": {"name": "r²SCAN, with Löwdin's projections of the states", "program": "our DFT code", "known_error": "In our tests on 61 crystals, our DFT code and VASP agreed within 0.05 eV on a centre and 1 point on a share nine times in ten, but another choice of orbitals often changes a share by 10 to 60% of itself, and typically moves a centre by 0.1 eV, or by 0.3 for an early metal's d and 0.7 for a metal's p."}, "notes": ["Our DFT code projects the states on free atoms' orbitals, made orthogonal by Löwdin's method, and our own script averages over energy, so counts and shares are approximate.", "A shell's centre is the mean energy of the middle 80% of its filled states, over all its element's atoms, and its marks are the means around their 10% and 90% points. Its count includes its share of the bonds, so a formally empty shell has one too.", "Energies are from the Fermi level, and states are counted down to −12 eV, or −17 for Ta 5d and Nb 4d. A shell may have gaps between its marks, so its centre is a mean and needn't be a level. Weight in a distant band can pull a mark far out, and the centre too.", "Densities of states are of both spins, and are converged to about 5%, except beside narrow peaks and in dips. Those at the Fermi level are averaged over about 0.1 eV, so beside a steep edge they take in its tail.", "The rest of the states lies in shells that aren't named, such as most elements' outer s, or in no orbital, as between the atoms. Most metals' empty p shells aren't projected on, so their neighbours' counts and shares take in part of that weight.", "These states are calculated without spin–orbit coupling, which would split Ta 5d."], "structure": {"cell": {"a": 10.147, "b": 3.319, "c": 9.608, "beta": 108.81}, "sites": [["Ta", "2a", 0, 0, 0], ["Nb", "4i", 0.0032, 0, 0.67], ["Nb", "4i", 0.3307, 0, 0.1104], ["Nb", "4i", 0.332, 0, 0.4451], ["Rh", "4i", 0.3371, 0, 0.7818]], "relaxed_in": "r²SCAN", "starting_structure": "a calculated one from the Alexandria database"}, "values": {"filled_shells": {"Ta 5d": {"electrons_per_atom": 3.8, "centre_eV": -2.58, "lower_mark_eV": -4.6, "upper_mark_eV": -0.5}, "Nb 4d": {"electrons_per_atom": 4.2, "centre_eV": -2.23, "lower_mark_eV": -4.3, "upper_mark_eV": -0.6}, "Rh 4d": {"electrons_per_atom": 8.2, "centre_eV": -3.42, "lower_mark_eV": -4.5, "upper_mark_eV": -1.5}}, "states_at_the_fermi_level_per_eV_per_atom": 0.72, "mean_states_per_eV_per_atom_in_ranges_from_the_fermi_level": {"−1.5 to 0 eV": 0.95, "−0.3 to 0 eV": 0.68, "0 to 0.3 eV": 0.84, "0 to 1.5 eV": 0.94}, "shares_at_the_fermi_level_percent": {"Nb 4d": 58, "Rh 4d": 16, "Ta 5d": 14, "the rest": 13}, "states_at_the_fermi_level_per_eV_per_atom_of_its_element": {"Ta 5d": 0.88, "Nb 4d": 0.63, "Rh 4d": 0.51}}, "ground_state": {"method": "r²SCAN", "program": "our DFT code", "energy_above_hull_meV_per_atom": 63, "magnetic_order": "none"}, "notes_on_the_results": {"notes": ["Within 1.5 eV of the Fermi level the density of states, per eV and atom and averaged over about 0.1 eV, is highest (1.25) at the lower end of that range. Within 1.5 eV of the Fermi level it is lowest (0.68) at −0.10 eV."]}, "run_times": {"this_property": ["Our DFT code, r²SCAN single point with density of states (9 atoms, 12×12×12 k-mesh, 21×21×21 k-mesh for the density of states): 2.3 min on 16 vCPUs (AMD EPYC)."]}}